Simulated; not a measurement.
{"formula": "SrSn6Bi2", "space_group": "C2/m", "property": "electric field gradients and quadrupole couplings", "method": {"name": "r²SCAN+rVV10", "program": "dft", "known_error": "In our tests on 74 crystals, 83 quadrupole couplings of various elements lay typically 10% from the measured ones, and within 25% four times in five, though small ones can be far off."}, "notes": ["The gradients are for atoms at rest. Vzz is the tensor's principal value of largest size. A coupling is the size of eQVzz/h, for the isotope's tabulated quadrupole moment Q (Stone, IAEA, INDC(NDS)-0833, 2021, and for Bi arXiv:2503.19488). A site's number counts its element's sites in the structure's order. The gradients are calculated with harder PAW data than usual, which can change the gradients at elements other than Bi by about a tenth.", "Spin–orbit coupling is left out, which can move the gradients at and beside Sn and Bi. In our tests it moved some heavy elements' by next to nothing, and Bi's in Bi₂Se₃ by over half."], "caution": "Some of these results are doubtful; see the notes after them.", "structure": {"cell": {"a": 8, "b": 10.664, "c": 6.639, "beta": 104.97}, "sites": [["Sr", "2a", 0, 0, 0], ["Sn", "4h", 0, 0.138, 0.5], ["Sn", "8j", 0.1681, 0.281, 0.2059], ["Bi", "4i", 0.447, 0, 0.2646]], "relaxed_in": "r²SCAN+rVV10", "starting_structure": "a calculated one from the Alexandria database"}, "values": {"sites": {"Sr": {"Vzz_1e21_V_per_m2": 4.19, "asymmetry": 0.32, "isotope": "87Sr", "quadrupole_coupling_size_MHz": 30.9, "highest_NQR_line_MHz": 5.11}, "Sn1": {"Vzz_1e21_V_per_m2": -4.85, "asymmetry": 0.44}, "Sn2": {"Vzz_1e21_V_per_m2": -11.7, "asymmetry": 0.62}, "Bi": {"Vzz_1e21_V_per_m2": -31.3, "asymmetry": 0.72, "Vzz_axis": "at 57° to its shortest bond (to Sn)", "isotope": "209Bi", "quadrupole_coupling_size_MHz": 319, "highest_NQR_line_MHz": 50.9}}}, "ground_state": {"method": "r²SCAN+rVV10", "program": "dft", "energy_above_hull_meV_per_atom": 74, "magnetic_order": "none"}, "notes_on_the_results": {"notes": ["By Löwdin's projections, Bi's p orbital along the axis of Vzz holds 1.18 electrons, and the two across it 1.01 each on average. These counts move charge from anions to cations, so they compare only between sites with like neighbours, and to about 0.03 electron. In our tests an imbalance of under 0.2 electron followed the gradient poorly.", "At Sr, Sn1 and Sn2, a coarser mesh of k-points may change the gradient by up to a quarter, or by 0.04 × 10²¹ V/m² where it is small."]}, "run_times": {"this_property": ["r²SCAN+rVV10 single point with electric field gradients, 2 runs (9 atoms, 800 eV cutoff): 53 s (672 k-points) and 1.8 min (1,536 k-points) on 16 vCPUs (AMD EPYC).", "r²SCAN+rVV10 single point (9 atoms, 360 k-points): 23 s on 16 vCPUs (AMD EPYC).", "Together these used 49 vCPU-minutes."]}}